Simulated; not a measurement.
{"formula": "Th2N3H", "space_group": "P3m1", "property": "refractive index and optical absorption", "method": {"name": "r²SCAN by independent particles, moved to HSE06's gap, without excitons, local fields, phonons or spin–orbit coupling", "program": "dft", "known_error": "In our tests on 54 crystals with direct gaps over 1.2 eV, it missed the refractive index measured below the gap by 3% on average, while Abbe numbers were about a quarter too high, and absorption near the edge was often only half the measured."}, "notes": ["The onsets share the error of HSE06's gap. In our tests on 150 semiconductors to which it gave 1 to 4 eV, HSE06 missed the measured gap by 0.3 eV on average, and was up to about 1 eV too narrow in ionic ones.", "The remaining notes are on the crystal's structure and ground state.", "The gap in r²SCAN is typically 20 to 30% too narrow, by our tests."], "caution": "Some of these results are doubtful; see the notes after them.", "structure": {"cell": {"a": 4.016, "c": 6.156}, "sites": [["Th", "1a", 0, 0, 0], ["Th", "1b", "1/3", "2/3", 0.4784], ["N", "1a", 0, 0, 0.3745], ["N", "1b", "1/3", "2/3", 0.0798], ["N", "1c", "2/3", "1/3", 0.7132], ["H", "1c", "2/3", "1/3", 0.8796]], "relaxed_in": "r²SCAN", "starting_structure": "a calculated one from the Materials Project"}, "values": {"refractive_index_at_long_wavelengths": 2.61, "electronic_permittivity": 6.8, "refractive_index_at_589_nm": 2.75, "refractive_index_at_589_nm_by_polarisation": {"across c": 2.75, "along c": 2.73}, "birefringence_at_long_wavelengths": 0.018, "birefringence_at_589_nm": 0.022, "abbe_number": null, "onset_of_direct_absorption_at_1_per_μm_eV": 3.26, "onset_above_band_gap_eV": 0.75, "onset_of_direct_absorption_at_10_per_μm_eV": 3.57, "direct_absorption_at_589_nm_per_μm": 0, "efficiency_of_an_ideal_solar_cell_0.5_μm_thick_by_direct_absorption_percent": 2.8}, "ground_state": {"method": "r²SCAN", "program": "dft", "energy_above_hull_meV_per_atom": 24, "magnetic_order": "none"}, "notes_on_the_results": {"notes": ["Every transition is moved up by 0.62 eV, which makes the least direct gap 2.52 eV, as in HSE06. The band gap in HSE06 is 2.50 eV, and without phonons nothing is absorbed between the two.", "The transition across r²SCAN's least direct gap, at K, is weak: its Kane energy 2|p|²/m is 0.02 eV, as a mean over polarisations (0.00 across c and 0.05 along c). The first transition at that point whose mean Kane energy is 1 eV or more lies 1.96 eV higher.", "Direct absorption that is under 1 per μm, but can still matter in a thick piece, begins at the least direct gap of 2.52 eV.", "Some polarisation reaches 1 per μm at 3.25 eV, and at 3.34 eV all of them do, a spread of 0.09 eV. By axis, it is first reached at 3.25 eV across c and 3.34 eV along c.", "Up to 10 eV, the mean ε₂, smoothed by 0.1 eV, has a peak of 11 at 5.1 eV.", "The mean index rises by 0.1188 from 656 to 486 nm, for an Abbe number of 14.7, which doesn't count, since the crystal absorbs at or near those wavelengths.", "Sunlight (AM1.5G) offers 6.1 mA/cm² above the band gap of 2.50 eV, of which a film 500 nm thick on a mirror, with no reflection at its front, absorbs 1.4. With only the radiative loss of a perfect absorber with that gap, a film's efficiency would be 2.8%.", "Spin–orbit coupling, which is left out, narrows the least direct gap by 0.13 eV, and may move the onsets by as much."]}, "run_times": {"this_property": ["HSE06 single point (6 atoms, 144 k-points): 19 s on 16 vCPUs (Intel Xeon).", "r²SCAN single point with independent-particle optics (6 atoms, 240 k-points, 64 bands, k·p interpolation between the k-points): 31 s on 4 vCPUs (Intel Xeon).", "r²SCAN single point with independent-particle optics (6 atoms, 240 k-points, 1 k-point for the optics, 34 empty bands): 12 s on 4 vCPUs (Intel Xeon).", "Together these used 7.9 vCPU-minutes."]}}